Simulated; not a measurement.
{"formula": "Cs3Sc2PaSe6", "space_group": "C2/m", "property": "altermagnetism and spin splitting", "method": {"name": "r²SCAN+rVV10", "program": "dft", "known_error": "Its classing of a given order agreed with a second analysis for all 137 antiferromagnets in our tests, so it is as sure as the calculated order and structure."}, "notes": ["The values leave out spin–orbit coupling.", "The remaining notes are on the crystal's structure and ground state.", "Few compounds of Pa have been made, so a missing competing phase is likelier than usual.", "A partly filled 5f shell has several states in r²SCAN, and a calculation can end in one that is up to 0.1 eV per atom above the lowest, with another gap and another ranking of the magnetic orders.", "The moments on protactinium are the spins alone, without the orbital moment, which opposes the spin and is usually as large or larger. The real moments on protactinium, and their order, may be quite different, or they may vanish.", "r²SCAN puts the filled 5f levels of protactinium too high and the empty ones too low, which can close a gap.", "r²SCAN+rVV10 can give a metal moments that are too large, or that the real one lacks, and can choose the wrong order."], "values": {"is_altermagnet": false, "largest_spin_moment_within_a_sphere_μB": 1.07}, "structure": {"cell": {"a": 7.079, "b": 12.264, "c": 8.642, "beta": 105.87}, "sites": [["Cs", "2a", 0, 0, 0], ["Cs", "4g", 0, 0.3355, 0], ["Sc", "4h", 0, 0.1668, 0.5], ["Pa", "2d", 0, 0.5, 0.5], ["Se", "4i", 0.2157, 0, 0.6823], ["Se", "8j", 0.2337, 0.3275, 0.6833]], "relaxed_in": "r²SCAN+rVV10", "starting_structure": "a calculated one from the Alexandria database"}, "ground_state": {"method": "r²SCAN+rVV10", "program": "dft", "energy_above_hull_meV_per_atom": 12, "magnetic_order": "antiferromagnetic"}, "notes_on_the_results": {"notes": ["In the calculated order, spins are parallel out to 7.08 Å, and opposed in all of the Pa–Pa pairs at 8.64 Å and in all at 9.56 Å. The real crystal's pattern can be another.", "It isn't an altermagnet, since a translation takes one spin's atoms to the other's, which makes the two spins' bands the same at every k-point. None of the orders that were searched is one."]}}